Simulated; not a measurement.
{"formula": "C4H5NO2S2", "space_group": "P2_12_12_1", "property": "Bader charges", "method": {"name": "r²SCAN+rVV10, with Bader's analysis of the density", "program": "our DFT code", "known_error": "In our tests on over 100 crystals, our DFT code's and VASP's mean charges of an element differed by 0.01 e in the median, and by about 0.3 e at most, in perchlorates, where our DFT code's match a calculation with all the electrons."}, "notes": ["Sites are numbered by element in the order of the structure's list, and are given only where an element's atoms differ by 0.05 e or more.", "A Bader charge is not an oxidation state: in a salt it's usually smaller, and in an alloy it also counts how the atoms share the space.", "Our own script averages the atoms' charges, and gives any maximum of the density on a bond between two like atoms of a non-metal or metalloid to those atoms.", "The remaining notes are on the crystal's structure and ground state.", "In a crystal of molecules, the gap in r²SCAN+rVV10 was typically 35 to 45% narrower than by G₀W₀ in our tests."], "values": {"mean_charges_e": {"C": 0.53, "H": 0.28, "O": -1.22, "N": -1.26, "S": 0.1}, "charges_of_unlike_sites_e": {"C1": 0.4, "C2": -0.1, "C3": 0.11, "C4": 1.7, "H1": 0.09, "H2": 0.5, "H3": 0.61, "H4": 0.12, "H5": 0.08, "S1": 0.02, "S2": 0.17}, "mean_basin_volumes_Å3": {"C": 7.3, "H": 4.3, "O": 16.5, "N": 12.7, "S": 26.4}}, "structure": {"cell": {"a": 4.928, "b": 7.615, "c": 15.862}, "sites": [["C", "4a", 0.0284, 0.1869, 0.1266], ["C", "4a", 0.0919, 0.1793, 0.2214], ["C", "4a", 0.1753, 0.0589, 0.6315], ["C", "4a", 0.1764, 0.3412, 0.0862], ["H", "4a", 0.0795, 0.6276, 0.243], ["H", "4a", 0.0857, -0.0016, 0.0295], ["H", "4a", 0.1493, 0.5875, 0.0734], ["H", "4a", 0.1894, 0.7026, 0.3837], ["H", "4a", 0.1475, 0.3063, 0.2477], ["O", "4a", 0.0357, 0.4884, 0.0932], ["O", "4a", 0.0998, 0.6702, 0.5547], ["N", "4a", 0.1252, 0.0235, 0.0912], ["S", "4a", 0.0104, 0.7257, 0.9054], ["S", "4a", 0.1216, 0.9705, 0.7316]], "relaxed_in": "r²SCAN+rVV10", "starting_structure": "a measured one from the Crystallography Open Database"}, "ground_state": {"method": "r²SCAN+rVV10", "program": "our DFT code", "energy_above_hull_meV_per_atom": 174, "magnetic_order": "none"}, "notes_on_the_results": {"notes": ["The remaining notes are on the crystal's structure and ground state.", "Its volume ends 6% smaller than in the measured structure from which it began. The calculation leaves out thermal and zero-point expansion."]}, "run_times": {"this_property": ["Our DFT code, r²SCAN+rVV10 single point with Bader charges (56 atoms, 64 k-points): 31 s on 16 vCPUs (AMD EPYC)."]}}